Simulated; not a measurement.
{"formula": "Rb2Y2PaS6", "space_group": "C2/m", "property": "magnetic ground state among collinear orders", "method": {"name": "r²SCAN+rVV10", "program": "dft", "known_error": "On compounds of Ce, Yb and the actinides in our tests, it told rightly whether a magnet has a net moment or is an antiferromagnet in 29 of 41, and gave moments to 30 of 43 that have no magnetic order. Its competing phases and elements may have used any of our builds. Put on one zero, their energies agreed within 0.13 meV per atom in nine of ten, but about one magnetic run in fifty ended in another state."}, "notes": ["The moments are spins alone, and a site's is that within a sphere whose radius is about 0.4 of its atom's shortest bond.", "The values with spin–orbit coupling rest on a further run, with no atom moved and the spins started along c. All the others leave it out.", "Few compounds of Pa have been made, so a missing competing phase is likelier than usual.", "A partly filled 5f shell has several states in r²SCAN, and a calculation can end in one that is up to 0.1 eV per atom above the lowest, with another gap and another ranking of the magnetic orders.", "The moments on protactinium are the spins alone, without the orbital moment, which opposes the spin and is usually as large or larger. The real moments on protactinium, and their order, may be quite different, or they may vanish.", "r²SCAN puts the filled 5f levels of protactinium too high and the empty ones too low, so the real gap may be much wider than r²SCAN's.", "With spin–orbit coupling a gap in r²SCAN+rVV10 is usually too narrow, so it needn't be nearer the real one than the gap without."], "caution": "Some of these results are doubtful; see the notes after them.", "structure": {"cell": {"a": 6.972, "b": 12.074, "c": 8.094, "beta": 106.84}, "sites": [["Rb", "4g", 0, 0.1681, 0], ["Y", "4h", 0, 0.3338, 0.5], ["Pa", "2c", 0, 0, 0.5], ["S", "4i", 0.267, 0, 0.3101], ["S", "8j", 0.2289, 0.1665, 0.6896]], "relaxed_in": "r²SCAN+rVV10", "starting_structure": "a calculated one from the Alexandria database"}, "values": {"magnetic_order": "ferromagnetic", "kind_of_order_is_decided_in_this_method": false, "net_moment_μB_per_formula_unit": 1.0, "magnetisation_T": 0.036, "site_moments_μB": {"Pa": 0.9}, "with_spin_orbit": {"sizes_of_spin_moments_μB": {"Pa": 0.82}, "net_spin_moment_μB_per_formula_unit": 0.93}, "without_it_on_the_same_k_points": {"sizes_of_spin_moments_μB": {"Pa": 0.9}, "net_spin_moment_μB_per_formula_unit": 1.0}, "list_of_orders": [{"order": "parallel spins", "energy_meV_per_magnetic_atom": 0}, {"order": "spins opposed in none of the Pa–Pa pairs at 6.97 Å and all at 8.09 Å", "energy_meV_per_magnetic_atom": 0.0}, {"order": "spins opposed in 2/3 of the Pa–Pa pairs at 6.97 Å and none at 8.09 Å", "energy_meV_per_magnetic_atom": 2.7}, {"order": "spins opposed in 2/3 of the Pa–Pa pairs at 6.97 Å and all at 8.09 Å", "energy_meV_per_magnetic_atom": 2.7}]}, "ground_state": {"method": "r²SCAN+rVV10", "program": "dft", "energy_above_hull_meV_per_atom": 12}, "notes_on_the_results": {"notes": ["By their coarse meshes of k-points, the list's energies can be several meV off.", "The magnetic order is undecided, since the lowest states are too close to rank with confidence. One of them has opposed spins and no net moment, and the values are for another.", "This is the lowest state found from seven collinear starts. The list's distances and energies, per Pa, are from rougher runs with fewer k-points, on the structure relaxed from parallel spins. With the full k-points, and relaxed only where that promised a gain, the best other state lies within 0.1 meV per Pa of it. In the rougher runs, an opposed order at +2.7 meV per Pa has a gap in r²SCAN+rVV10 that is 0.06 eV wider than parallel spins'. The list leaves out the state without moments, which lies at +418."]}}